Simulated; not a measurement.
{"series": "C as an interstitial at the grain boundaries of TiSi2 (C54)", "what_changes": "the boundary", "about": "These values are gathered from the members' own records, and the series may have further members that aren't given here. A pair of members is compared in the methods that have both. The methods disagree on it if two put it in opposite orders, each by more than any stated margin, and it's otherwise too close to tell if one is within that margin. Signs are counted likewise. A percentage is null where the mean size is within the margin. Agreement between methods doesn't show that they're right.", "quantities": [{"quantity": "segregation energy, in eV: the guest's lowest form at the boundary less its lowest in the bulk, so negative where it's bound", "methods_and_checks": ["r²SCAN relaxations, from a learned potential's search, with the other methods as single points on those structures, scaled to their own lattices. They're at 0 K, with one guest in a small periodic cell. A guest is kept to its named sort of site, in the bulk too, though it may prefer another. In our tests on 6 cases in conducting compounds, twice the area moved the lowest segregation energy by 0.03 eV on average (3% of the mean size, and at most 0.05 eV), and the change in the work of separation by 0.02 eV on average (2% of the mean size, and at most 0.03 eV). Harder searches on other potentials found a form over 0.05 eV lower, in the bulk or at the boundary, in 1 of 20 random cases, and on the faces in 1 of 20. The wider cells were of NiAl, RuAl and TiN, the searches were in those, ZrN and TaN, and neither had a silicide or an antisite. An added guest in a conducting compound has many forms. Too few measurements could be compared to pass or fail our segregation energies in conducting compounds. Against the only one, a loosely measured free energy in NiAl, r²SCAN bound the guest too strongly, by 438% of the measured size."], "members": [{"member": "(011) twin boundary", "r²SCAN": -0.14, "PBEsol": -0.17, "RPBE": -0.13}, {"member": "(101) twin boundary", "r²SCAN": -1.05, "PBEsol": -0.94, "RPBE": -1.0}, {"member": "(131) twin boundary", "r²SCAN": -1.28, "PBEsol": -1.21, "RPBE": -1.25}, {"member": "(113) twin boundary", "r²SCAN": -1.82, "PBEsol": -1.82, "RPBE": -1.78}], "agreement": {"margin": 0.05, "all methods": {"on_each_member's_sign": {"agree": 4, "disagree": 0}, "on_each_pair's_order": {"agree": 6, "disagree": 0}}, "PBEsol against r²SCAN": {"on_each_member's_sign": {"agree": 4, "disagree": 0}, "on_each_pair's_order": {"agree": 6, "disagree": 0}, "mean_difference": 0.0375, "mean_absolute_difference_as_percent_of_the_mean_size": 4.9, "mean_absolute_difference_in_changes_between_members_as_percent_of_their_mean_size": 9.3}, "RPBE against r²SCAN": {"on_each_member's_sign": {"agree": 4, "disagree": 0}, "on_each_pair's_order": {"agree": 6, "disagree": 0}, "mean_difference": 0.0325, "mean_absolute_difference_as_percent_of_the_mean_size": 3.0, "mean_absolute_difference_in_changes_between_members_as_percent_of_their_mean_size": 2.5}}}, {"quantity": "change in the ideal work of separation, in eV for each guest, when the boundary is parted into two free faces, with the guest in its lowest form on or just under either face", "methods_and_checks": ["r²SCAN relaxations, from a learned potential's search, with the other methods as single points on those structures, scaled to their own lattices. They're at 0 K, with one guest in a small periodic cell. A guest is kept to its named sort of site, in the bulk too, though it may prefer another. In our tests on 6 cases in conducting compounds, twice the area moved the lowest segregation energy by 0.03 eV on average (3% of the mean size, and at most 0.05 eV), and the change in the work of separation by 0.02 eV on average (2% of the mean size, and at most 0.03 eV). Harder searches on other potentials found a form over 0.05 eV lower, in the bulk or at the boundary, in 1 of 20 random cases, and on the faces in 1 of 20. The wider cells were of NiAl, RuAl and TiN, the searches were in those, ZrN and TaN, and neither had a silicide or an antisite. An added guest in a conducting compound has many forms. Too few measurements could be compared to pass or fail our changes to cohesion in conducting compounds. r²SCAN had the right sign for 0 of 2 guests that mechanical tests find to strengthen NiAl's boundaries, or for 2 of 2 with the guest left where the cut finds it. No other compound was checked."], "members": [{"member": "(011) twin boundary", "note": "Relaxed again without the guest, the host of the lowest form on the faces ends in another form, 0.13 eV below the clean parted cell in r²SCAN. The guest's energies there count from that host. If it takes that form only once the guest has gone, they're too high by as much.", "r²SCAN": -1.86, "PBEsol": -1.98, "RPBE": -1.85}, {"member": "(101) twin boundary", "note": "The host's moves on the faces count from a stored cell, which moves by up to 0.6 Å with no guest. In r²SCAN, on the faces, the cell without the guest is magnetic, which may be an artefact.", "r²SCAN": -1.26, "PBEsol": -1.26, "RPBE": -1.22}, {"member": "(131) twin boundary", "r²SCAN": -0.12, "PBEsol": 0.12, "RPBE": -0.11}, {"member": "(113) twin boundary", "note": "A form that counts on the faces moves three or more of the host's atoms by over 0.6 Å in this narrow cell, so its energy may depend on the coverage. So its faces are metastable, and the value of a guest that disturbs them is unsure by up to about 0.5 eV. ", "r²SCAN": -0.35, "PBEsol": -0.28, "RPBE": -0.33}], "agreement": {"margin": 0.05, "all methods": {"on_each_member's_sign": {"agree": 3, "disagree": 1}, "on_each_pair's_order": {"agree": 6, "disagree": 0}}, "PBEsol against r²SCAN": {"on_each_member's_sign": {"agree": 3, "disagree": 1}, "on_each_pair's_order": {"agree": 6, "disagree": 0}, "mean_difference": 0.0475, "mean_absolute_difference_as_percent_of_the_mean_size": 12.0, "mean_absolute_difference_in_changes_between_members_as_percent_of_their_mean_size": 18.8}, "RPBE against r²SCAN": {"on_each_member's_sign": {"agree": 4, "disagree": 0}, "on_each_pair's_order": {"agree": 6, "disagree": 0}, "mean_difference": 0.02, "mean_absolute_difference_as_percent_of_the_mean_size": 2.2, "mean_absolute_difference_in_changes_between_members_as_percent_of_their_mean_size": 1.6}}}]}